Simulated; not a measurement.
{"formula": "Li4AlIrO6", "space_group": "C2", "property": "magnetic ground state among collinear orders", "method": {"name": "r²SCAN", "program": "dft", "known_error": "On oxides and halides that come out as metals without a U in our tests, it told rightly whether a magnet has a net moment or is an antiferromagnet in 25 of 44, and gave moments to 32 of 38 that have no magnetic order. Its competing phases and elements may have used any of our builds. Put on one zero, their energies agreed within 0.13 meV per atom in nine of ten, but about one magnetic run in fifty ended in another state."}, "notes": ["The moments are spins alone, and a site's is that within a sphere whose radius is about 0.4 of its atom's shortest bond. That holds only a third to three quarters of a 4d or 5d ion's spin.", "A label such as O1 counts that element's sites, in the structure's order.", "The values with spin–orbit coupling rest on a further run, with no atom moved and the spins started along c. All the others leave it out.", "Without a U, r²SCAN can turn an insulating oxide or halide with moments into a metal.", "The magnetic orders were compared without spin–orbit coupling, which is strong on Ir, and can change which is lowest.", "r²SCAN can give a metal moments that are too large, or that the real one lacks, and can choose the wrong order."], "caution": "Some of these results are doubtful; see the notes after them.", "values": {"magnetic_order": "ferromagnetic", "kind_of_order_is_decided_in_this_method": false, "net_moment_μB_per_formula_unit": 2.0, "magnetisation_T": 0.23, "site_moments_μB": {"Ir": 0.86, "O1": 0.11, "O2": 0.11, "O3": 0.14}, "spin_polarisation_at_fermi_level_percent": -100, "whole_band_gap_of_the_insulating_spin_eV": 3.63, "with_spin_orbit": {"sizes_of_spin_moments_μB": {"Ir": 0.73}, "net_spin_moment_μB_per_formula_unit": 1.73}, "without_it_on_the_same_k_points": {"sizes_of_spin_moments_μB": {"Ir": 0.86}, "net_spin_moment_μB_per_formula_unit": 2.0}, "list_of_orders": [{"order": "parallel spins", "energy_meV_per_magnetic_atom": 0}, {"order": "spins opposed in none of the Ir–Ir pairs at 5.02 Å, all at 5.04 Å and all at 5.79 Å", "energy_meV_per_magnetic_atom": 2.6}, {"order": "spins opposed in 2/3 of the Ir–Ir pairs at 5.02 Å, all at 5.04 Å and none at 5.79 Å", "energy_meV_per_magnetic_atom": 6.9}, {"order": "spins opposed in 1/3 of the Ir–Ir pairs at 5.02 Å, half at 5.04 Å and all at 5.79 Å", "energy_meV_per_magnetic_atom": 9.8}]}, "structure": {"cell": {"a": 5.012, "b": 8.692, "c": 5.037, "beta": 109.6}, "sites": [["Li", "2a", 0, 0, 0], ["Li", "2a", 0, 0.321, 0], ["Li", "2a", 0, 0.6581, 0], ["Li", "2b", 0, 0.1586, 0.5], ["Al", "2b", 0, 0.4932, 0.5], ["Ir", "2b", 0, 0.8262, 0.5], ["O", "4c", 0.221, 0.6544, 0.7291], ["O", "4c", 0.2385, 0.4847, 0.275], ["O", "4c", 0.2473, 0.3394, 0.7246]], "relaxed_in": "r²SCAN", "starting_structure": "a calculated one from the Open Quantum Materials Database"}, "ground_state": {"method": "r²SCAN", "program": "dft", "energy_above_hull_meV_per_atom": 18}, "notes_on_the_results": {"notes": ["By their coarse meshes of k-points, the list's energies can be several meV off.", "The polarisation is averaged over about 0.1 eV, and is negative since it favours the minority spin.", "The magnetic order is undecided, since the lowest states are too close to rank with confidence. One of them has opposed spins and no net moment, and the values are for another.", "This is the lowest state found from eight collinear starts. The list's distances and energies, per Ir, are from rougher runs with fewer k-points, on the structure relaxed from parallel spins. With the two compared states relaxed and with the full k-points, the best other state lies 1.8 meV per Ir higher. The list leaves out further states, from +12.7 up.", "It is a half-metal, with its gap in the majority spin.", "Spin–orbit coupling takes the ground state's density of states at the Fermi level from 0.11 to 0.17 per eV per atom.", "By the formula's charges, its Ir has four 5d electrons, and in an octahedron spin–orbit coupling usually leaves such an ion with no moment (J = 0). So the real crystal may well have no moments on Ir, and no order of them. In our tests K₂OsBr₆ and Ba₂YIrO₆ kept their moments even with the coupling, though both are really non-magnetic (Warzanowski et al., doi:10.1103/PhysRevB.108.125120, 2023; and Hammerath et al., arXiv:1707.06027, 2017)."]}}